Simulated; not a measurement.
{"formula": "HoHg3", "space_group": "P6_3/mmc", "property": "surface energy and work function", "of": {"face": "(0 0 0 1)", "termination": "HoHg3, with HoHg3 at 2.46 Å beneath it as cut"}, "method": {"name": "r²SCAN on a slab", "program": "our DFT code", "known_error": "In our r²SCAN tests, work functions were 0.2 eV too low on average and up to 0.7 (37 faces of 16 crystals), and five elements' mean surface energies within 21% of measurement; compounds' are untested."}, "notes": ["The surface stress is rough: in our test on one face of a metal, it went from 0.8 to 1.9 N/m with the mesh and the thickness.", "The cut breaks 16.1 Hg–Hg (3.11 Å) and 16.1 Ho–Hg (3.11 Å) bonds per nm², for the two new faces together.", "The slab is bare and stoichiometric. A learned potential (PET-OMat) chose its cut and starting positions, from which r²SCAN relaxed it. A reconstruction may have been missed, and no other thickness was tried.", "The values leave out spin–orbit coupling.", "The remaining notes are on the crystal's structure and ground state.", "Ho is calculated as trivalent, with its 4f electrons held in the core, so their moment and levels are left out. Its PAW file is pslibrary's, regenerated with an added f projector that was set by agreement with VASP.", "The ground state's values with spin–orbit coupling are our DFT code's without it, plus the changes that VASP finds in r²SCAN, since our DFT code can't add it with our PAW files that hold 4f electrons in the core."], "structure": {"cell": {"a": 6.568, "c": 4.922}, "sites": [["Ho", "2c", "1/3", "2/3", 0.25], ["Hg", "6h", 0.8335, 0.667, 0.25]], "relaxed_in": "r²SCAN", "starting_structure": "a calculated one from the Materials Project", "slab": {"atoms": 24, "thickness_A": 14.8, "surface_cell": {"a": 6.57, "b": 6.57, "gamma": 120.0}}}, "values": {"surface_energy_J_per_m2": 0.74, "work_function_eV": 3.9, "tensile_surface_stress_averaged_over_directions_N_per_m": 2.0, "outer_atoms_move_out_from_slab_middle_A": {"Ho": -0.19, "Hg": 0.15}}, "ground_state": {"method": "r²SCAN", "program": "our DFT code", "energy_above_hull_meV_per_atom": 0, "magnetic_order_without_4f_moments": "none"}, "run_times": {"this_property": ["The learned potential PET-OMat, first guess at the structure, which DFT may not use (8 atoms): 14 s on 4 vCPUs (Intel Xeon).", "The learned potential PET-OMat, screening and relaxations of candidate slabs, 3 runs (at most 112 atoms): from 25 s (1 face) to 2.9 min (12 faces) on 16 vCPUs (AMD EPYC), summing to 4.4 min.", "Our DFT code, r²SCAN relaxation in a fixed cell, 2 runs (24 atoms, cell with vacuum): 51 s (36 k-points, 4 steps) and 2.5 min (48 k-points, 5 steps) on 4 vCPUs (Intel Xeon).", "Our DFT code, r²SCAN single point (24 atoms, 99 k-points, cell with vacuum): 37 s on 16 vCPUs (AMD EPYC).", "Our DFT code, r²SCAN single point, 3 runs: from 21 s (8 atoms, 1,134 k-points) to 1.7 min (24 atoms, 81 k-points, cell with vacuum) on 4 vCPUs (Intel Xeon), summing to 3.1 min.", "Our DFT code, r²SCAN relaxation in a fixed cell (24 atoms, 36 k-points, cell with vacuum, 6 steps): 44 s on 16 vCPUs (AMD EPYC).", "Our DFT code, r²SCAN single point (24 atoms, 81 k-points, cell with vacuum): 1.7 min on 16 vCPUs (Intel Xeon).", "Our DFT code, r²SCAN single point (8 atoms, 1,458 k-points): 48 s on 4 vCPUs (Intel Xeon).", "Together these used 2.5 vCPU-hours.", "These runs were for 3 cuts of its faces together."]}}